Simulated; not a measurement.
{"property": "core-level binding energies and their shifts (XPS)", "surface": "amorphous Al₂O₃ with 7.2 F per nm²", "species": "CoCp(CO)2 (dicarbonyl(cyclopentadienyl)cobalt), adsorbed whole. 1 of its O is bonded to 1 Al of the surface. Within the slab 1 Al–F bond opened.", "structure_from": "r²SCAN+rVV10 in our DFT code relaxed it, after a search with a learned potential. It's the lowest structure found in which the adsorbate stays whole, and its reactions, which may lead lower, weren't searched for. In that functional it lies at -1.30 eV from the clean slab and the free adsorbate.", "slab": "The slab was cut from a glass that the learned potential PET-MAD-S 1.6 quenched from the melt, and that r²SCAN+rVV10 relaxed to zero stress. Its lower part is held, and carries three split water molecules. That potential placed the water, and annealed the slab, and r²SCAN+rVV10 then chose among several forms. The top's F atoms took the places of the hydroxyls from four split water molecules. Here its cell has 36 Al, 55 O, 8 F, 11 H, Co and 7 C in all, on 1.11 nm², which makes 0.90 of the added species per nm². This is one patch of 1.1 nm² of one glass, whose sites differ from each other and from other patches'. The clean face is metastable, as a rearranged form of a slab of 103 atoms lies about 1.2 eV lower in r²SCAN+rVV10.", "definition": "A binding energy is the energy that takes one electron out of that atom's core shell, with the other electrons relaxed and the nuclei held, as in the main line of an X-ray photoelectron spectrum (XPS). It counts from the clean face's vacuum level, with the substrate's own lines held where they are on the clean face, as spectra are aligned in practice. A measured spectrum counts from the sample's Fermi level, and so lies several eV lower, so it's the distances between the lines here, the substrate's included, that compare with one. A shift is this line less the other, so that a positive one is a higher binding energy. Its initial-state part is the change in the depth of the shell's Kohn–Sham level without a hole, and its final-state part is the rest, which is negative where the hole is better screened. Satellites, multiplets and vibrations are left out.", "method": "Plane-wave PAW DFT in VASP 6.6.1, in r²SCAN, HSE06 and PBEsol, all on that one structure, with a cutoff of 450 eV, real-space projectors, Gaussian smearing of 0.05 eV, the Γ point, and the Coulomb kernel cut off across the vacuum. The PAW files are Al_GW, O, F, H, Co and C. Each energy is the difference of two self-consistent total energies, with and without the hole (ΔSCF). The hole is spherical and has no spin, and the rest of the core is frozen. The runs have no spin. The electron leaves the slab. Our own classical correction turns the thin slab, with a hole in every cell, into a thick solid with one hole. It treats the hole as a charge in a layered dielectric (after Komsa and Pasquarello, Phys. Rev. Lett. 110, 095505, 2013), whose permittivity is the slab's own answer to a field in r²SCAN. With a hole the bands' fillings are held, with few or no empty bands, so VASP's warnings of too few bands and of their order are expected. The energy is minimised until a step gains under 3 meV, or for at most 16 steps (twice, if those still gain over 30), in PBEsol from the ground state's orbitals, and then in each other functional from the last one's. That aims at the state which grows out of the ground state, though where the hole pulls an empty level down, electrons can drift into it. Charges are Bader's, from critic2, and count the hole's own. They're only a rough guide to a shift, since a hole makes its atom's basin swell, and the border between two atoms of one element moves easily. So a species' gain of Bader electrons overstates what the hole draws from the slab, most of all where its atom is bonded to the surface. A bond here is a distance within about 0.4 Å of the sum of two covalent radii.", "scale": "The calculation gives only differences, so each functional is made to match one measured line of each element, which no shift depends on: Co 2p3/2 at 778.06 eV from the Fermi level in CoTe₂ (as given by Shelke et al., 2025), with HSE06 made to match r²SCAN on CoCp(CO)2 gas instead; O 1s at 539.9 eV in H2O gas (as given by Ozaki et al., 2016); C 1s at 290.84 eV in CH4 gas (as given by Wang and Chong, 2025); Al 2p3/2 at 72.7 eV from the Fermi level in aluminium (as given by Preobrajenski et al., 2021), with HSE06 made to match r²SCAN on AlCl3 gas instead. ", "known_errors": "Our lab check was on OH, water and small molecules on oxides, half of them on TiO₂. r²SCAN missed 14 measured shifts between two lines of one element in one sample by 0.30 eV on average, or 11% of their mean size (HSE06 by 0.31 eV and PBEsol by 0.29 eV), and by 1.1 at most, and had the right sign in 14 of the 14 of 0.2 eV or more. It missed 4 distances between lines of unlike elements by 0.34 eV on average, or 0.16% (HSE06 by 0.26 eV and PBEsol by 0.53 eV), and by 0.5 at most. That met our own marks. It had no case like this one, with such a species on this sort of substrate, so these values' errors may be larger. A transition metal's own line in a compound is less sure: r²SCAN missed 6 measured shifts of Ti, Cr, Fe and Co between gases by 0.45 eV on average, or 18% (HSE06 by 0.30 eV). The scale of Co and Al is set in a metallic crystal, and carries over to other materials less well. On such scales r²SCAN's binding energies of gases were off from measurements by -0.1 to +0.1 eV for Sn, -1.2 to -0.3 eV for Ti, -1.1 to -0.3 eV for Cr, +0.3 to +0.4 eV for Fe and +0.2 to +0.9 eV for Co (at most 0.3%), and no other element was tested. A distance between such a line and another element's has that error too, and shifts between like compounds should be surer. On the molecules by which we chose the PAW files, r²SCAN's shifts differed on average from those of all-electron PySCF, whose whole core relaxes, by 0.04 eV for Co (5%; 2 molecules; 0.17 eV in the final-state part alone), 0.03 eV for O (2%; 8 molecules; 0.05 eV in the final-state part alone), 0.05 eV for C (1%; 10 molecules; 0.03 eV in the final-state part alone) and 0.15 eV for Al (6%; 6 molecules; 0.09 eV in the final-state part alone). In tests on a few insulators and semiconductors, a line moved by 0.03 eV on average and 0.16 at most with the holes twice as far apart, at the same coverage (21 holes, in PBEsol); by 0.03 eV on average and 0.10 at most with a thicker slab (9 holes, in PBEsol); by 0.01 eV on average and 0.08 at most with a finer k-mesh (15 holes, in PBEsol); by 0.03 eV on average and 0.13 at most with a cutoff of 600 eV and exact projectors (9 holes, in r²SCAN). Between our thin slabs of one compound, the distance of the substrate's own lines from each other varies by up to about 0.4 eV (0.7 in SrTiO₃). No shift of a surface species from a free molecule was checked against measurements, and such a one also has the error of the face's vacuum level. The lines are for this coverage, and include the field of the species in the other cells. In three PBEsol tests outside metals, a quarter of the coverage moved a line by 0.14 to 0.37 eV, or 14 to 27% of the species' change to the vacuum level. A line also depends on its structure: bonds 0.02 Å shorter moved one molecule's Hf 4f by 0.22 eV.", "substrate": {"about": "Its own lines are of a hole on one atom near the clean slab's middle, which is only 5 Å under its outermost atoms, moved by their initial-state shifts to the mean of that element's atoms there.", "binding_energy_eV": {"Al 2p3/2": {"r²SCAN": 81.18, "HSE06": 81.2, "PBEsol": 80.92}, "O 1s": {"r²SCAN": 537.72, "HSE06": 537.72, "PBEsol": 537.74}}, "standard_deviation_of_those_atoms'_levels_in_r²SCAN_eV": {"Al": 0.41, "O": 0.36}, "electronic_permittivity_in_the_slab's_middle_in_r²SCAN": 2.7, "change_of_the_vacuum_level_from_the_clean_face's_in_r²SCAN_eV": -0.92}, "lines": [{"line": "Co 2p3/2", "atom": "Co1", "which_is": "Co in CoCp(CO)2, bonded to 7 C", "atoms_like_it_with_itself": 1, "bond_lengths_ang": {"C": "1.67 to 2.10"}, "height_over_the_clean_face's_outermost_heavy_atom_ang": 1.3, "binding_energy_eV": {"r²SCAN": 787.3, "HSE06": 787.31, "PBEsol": 787.17}, "shifts": [{"from": "free CoCp(CO)2's Co bonded to 7 C", "eV": {"r²SCAN": 0.82, "HSE06": 0.83, "PBEsol": 0.74}, "initial-state_part_in_r²SCAN_eV": 1.63, "final-state_part_in_r²SCAN_eV": -0.81}], "in_r²SCAN": {"bader_charge_without_and_with_the_hole_e": [0.6, 0.48], "species'_gain_of_bader_electrons_with_the_hole": 0.06, "correction_for_the_hole's_images_already_included_eV": 3.17}}, {"line": "O 1s", "atom": "O2", "which_is": "O in CoCp(CO)2, bonded to C, and to Al of the surface", "atoms_like_it_with_itself": 1, "bond_lengths_ang": {"C": [1.18], "surface Al": [1.99]}, "height_over_the_clean_face's_outermost_heavy_atom_ang": 0.2, "binding_energy_eV": {"r²SCAN": 540.11, "HSE06": 540.12, "PBEsol": 540.11}, "shifts": [{"from": "the substrate's own line", "eV": {"r²SCAN": 2.39, "HSE06": 2.4, "PBEsol": 2.37}, "initial-state_part_in_r²SCAN_eV": 2.43, "final-state_part_in_r²SCAN_eV": -0.04}, {"from": "free CoCp(CO)2's O bonded to C", "eV": {"r²SCAN": 1.1, "HSE06": 1.02, "PBEsol": 1.03}, "initial-state_part_in_r²SCAN_eV": 1.9, "final-state_part_in_r²SCAN_eV": -0.8}], "in_r²SCAN": {"bader_charge_without_and_with_the_hole_e": [-1.29, -0.77], "species'_gain_of_bader_electrons_with_the_hole": 0.08, "correction_for_the_hole's_images_already_included_eV": 3.11}}, {"line": "C 1s", "atom": "C3", "which_is": "C in CoCp(CO)2, bonded to O and Co", "atoms_like_it_with_itself": 1, "bond_lengths_ang": {"O": [1.15], "Co": [1.73]}, "height_over_the_clean_face's_outermost_heavy_atom_ang": 1.0, "binding_energy_eV": {"r²SCAN": 293.5, "HSE06": 293.91, "PBEsol": 293.47}, "shifts": [{"from": "free CoCp(CO)2's C bonded to O and Co", "eV": {"r²SCAN": 0.67, "HSE06": 0.68, "PBEsol": 0.6}, "initial-state_part_in_r²SCAN_eV": 1.39, "final-state_part_in_r²SCAN_eV": -0.72}], "in_r²SCAN": {"bader_charge_without_and_with_the_hole_e": [0.98, 0.4], "species'_gain_of_bader_electrons_with_the_hole": 0.06, "correction_for_the_hole's_images_already_included_eV": 3.17}}, {"line": "C 1s", "atom": "C4", "which_is": "C in CoCp(CO)2, bonded to O and Co", "atoms_like_it_with_itself": 1, "bond_lengths_ang": {"O": [1.18], "Co": [1.67]}, "height_over_the_clean_face's_outermost_heavy_atom_ang": 0.7, "binding_energy_eV": {"r²SCAN": 293.48, "HSE06": 293.81, "PBEsol": 293.47}, "shifts": [{"from": "free CoCp(CO)2's C bonded to O and Co", "eV": {"r²SCAN": 0.65, "HSE06": 0.59, "PBEsol": 0.6}, "initial-state_part_in_r²SCAN_eV": 1.85, "final-state_part_in_r²SCAN_eV": -1.2}], "in_r²SCAN": {"bader_charge_without_and_with_the_hole_e": [0.88, 0.31], "species'_gain_of_bader_electrons_with_the_hole": 0.08, "correction_for_the_hole's_images_already_included_eV": 3.16}}, {"line": "O 1s", "atom": "O5", "which_is": "O in CoCp(CO)2, bonded to C", "atoms_like_it_with_itself": 1, "bond_lengths_ang": {"C": [1.15]}, "height_over_the_clean_face's_outermost_heavy_atom_ang": 0.8, "binding_energy_eV": {"r²SCAN": 539.69, "HSE06": 539.78, "PBEsol": 539.68}, "shifts": [{"from": "the substrate's own line", "eV": {"r²SCAN": 1.97, "HSE06": 2.06, "PBEsol": 1.94}, "initial-state_part_in_r²SCAN_eV": 1.91, "final-state_part_in_r²SCAN_eV": 0.06}, {"from": "free CoCp(CO)2's O bonded to C", "eV": {"r²SCAN": 0.66, "HSE06": 0.67, "PBEsol": 0.59}, "initial-state_part_in_r²SCAN_eV": 1.37, "final-state_part_in_r²SCAN_eV": -0.71}], "in_r²SCAN": {"bader_charge_without_and_with_the_hole_e": [-1.15, -0.68], "species'_gain_of_bader_electrons_with_the_hole": 0.06, "correction_for_the_hole's_images_already_included_eV": 3.16}}, {"line": "C 1s", "atom": "C6", "which_is": "C in CoCp(CO)2, bonded to H, 2 C and Co", "atoms_like_it_with_itself": 5, "bond_lengths_ang": {"H": [1.08], "C": [1.42, 1.42], "Co": [2.08]}, "height_over_the_clean_face's_outermost_heavy_atom_ang": 3.0, "binding_energy_eV": {"r²SCAN": 291.13, "HSE06": 291.1, "PBEsol": 291.17}, "shifts": [{"from": "free CoCp(CO)2's C bonded to H, 2 C and Co", "eV": {"r²SCAN": 0.22, "HSE06": 0.23, "PBEsol": 0.16}, "initial-state_part_in_r²SCAN_eV": 0.94, "final-state_part_in_r²SCAN_eV": -0.72}], "in_r²SCAN": {"bader_charge_without_and_with_the_hole_e": [-0.14, -1.26], "species'_gain_of_bader_electrons_with_the_hole": 0.06, "range_of_the_like_atoms'_initial-state_shifts_from_this_one_eV": [-0.1, 0.25], "correction_for_the_hole's_images_already_included_eV": 3.26}}, {"line": "Al 2p3/2", "atom": "Al7", "which_is": "surface Al bonded to F and 4 O, and to O of the species", "atoms_like_it_with_itself": 1, "bond_lengths_ang": {"F": [1.81], "O": [1.83, 1.87, 1.92, 2.08], "species O": [1.99]}, "height_over_the_clean_face's_outermost_heavy_atom_ang": -1.8, "binding_energy_eV": {"r²SCAN": 81.78, "HSE06": 81.79, "PBEsol": 81.46}, "shifts": [{"from": "the substrate's own line", "eV": {"r²SCAN": 0.6, "HSE06": 0.59, "PBEsol": 0.54}, "initial-state_part_in_r²SCAN_eV": 0.56, "final-state_part_in_r²SCAN_eV": 0.04}], "in_r²SCAN": {"bader_charge_without_and_with_the_hole_e": [2.53, 2.99], "correction_for_the_hole's_images_already_included_eV": 2.85}}], "agreement_of_the_functionals": {"shifts_whose_sign_they_agree_on": 9, "shifts_whose_sign_they_disagree_on": 0, "their_mean_span": "0.08 eV, or 8% of the shifts' mean size"}, "clean_face's_top_atoms'_binding_energies_in_r²SCAN_eV": ["Al bonded to 2 F and 2 O, 1.0 Å deep: 81.18", "Al bonded to 2 F and 2 O, 2.4 Å deep: 81.94", "O bonded to 3 Al, 2.1 Å deep: 537.58", "O bonded to 3 Al, 2.3 Å deep: 538.76", "Al bonded to 2 F and 3 O, 1.5 Å deep: 81.08", "Al bonded to F and 4 O, 2.0 Å deep: 82.10", "Al bonded to 4 O and 2 F, 2.7 Å deep: 81.97", "Al bonded to 4 O, 2.9 Å deep: 80.53", "Al bonded to 4 O, 2.7 Å deep: 81.53"], "structure": {"about": "In Å, with z along the outward normal. The atoms with lines are numbered, and the rest of the species and the slab's nearest atoms follow.", "cell_ang": [[10.363, 0.0, 0.0], [-0.074, 10.699, 0.0], [0.0, 0.0, 26.0]], "atoms": ["Co1 0.00 0.00 0.00", "O2 2.35 1.17 -1.10", "C3 -1.00 1.39 -0.25", "C4 1.39 0.70 -0.60", "O5 -1.67 2.30 -0.43", "C6 -0.17 -1.19 1.70", "Al7 2.86 1.15 -3.03", "C -1.40 -1.13 1.00", "C -1.22 -1.67 -0.32", "C 0.13 -2.04 -0.45", "C 0.79 -1.72 0.79", "H -2.33 -0.74 1.38", "H -2.00 -1.74 -1.07", "H 0.62 -2.44 -1.32", "H 1.84 -1.87 0.98", "H 0.01 -0.86 2.71", "F 4.20 2.25 -2.52", "O 1.37 0.15 -3.41", "O 3.92 -0.38 -3.00", "O 1.67 2.56 -3.56", "O 3.80 1.43 -4.86", "F -4.18 -1.53 -1.69", "O 2.01 -2.82 -3.26", "F -0.54 -3.45 -3.31", "F 3.55 -2.34 -1.03", "Al 0.33 1.45 -4.01", "Al 5.15 2.47 -4.02", "Al 4.74 -0.20 -4.67", "Al 1.84 -1.34 -4.17", "O -1.59 -0.62 -3.79", "O -1.34 2.02 -3.54", "Al 2.24 3.97 -4.44", "O 3.24 -1.26 -5.27", "Al 3.11 -4.15 -2.82", "O 6.11 0.94 -3.91", "Al -1.20 -2.16 -4.33", "O 4.02 4.04 -4.42", "Al 0.92 -3.80 -4.45", "F -1.37 4.83 -2.76", "Al -2.05 3.64 -3.65"]}, "run_times": ["the ground state of a slab in VASP, in PBEsol and then r²SCAN and then HSE06, with its answer to a field (118 atoms): 1,127 s on 16 vCPUs (AMD EPYC).", "a core hole of a slab in VASP, in PBEsol and then r²SCAN and then HSE06, 7 runs (118 atoms): 584 to 943 s each on 16 vCPUs (AMD EPYC, Intel Xeon)."]}